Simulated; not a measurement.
{"what": "The passage of one Mn atom through monolayer 1T-HfS₂ with two S vacancies, one in each face and as close as they can be.", "series": ["Metals through monolayer 1T-HfS₂ with two S vacancies, one in each face and as close as they can be (the metal changes)", "Mn through openings in monolayer 1T-HfS₂ (the opening changes)", "Mn through sheets with two chalcogen vacancies, one in each face and as close as they can be (the sheet changes)"], "method": "Plane-wave PAW DFT in our DFT code, with a smooth cutoff about 480 eV, Gaussian smearing of 0.01 eV, a dipole correction and a search for lower electronic states at each minimum and top. Structures, and every value that names no other method, are from r²SCAN+rVV10 on Γ alone, at its own lattice constant. The values of HSE06+rVV10, rev-vdW-DF2, RPBE are single points at those structures, and not their own minima or saddles. HSE06's rVV10 has our DFT code's own fitted damping. RPBE has no dispersion. Each value under energies includes the change that r²SCAN+rVV10 gave on a Γ-centred 3×3 k-mesh. The periodic cell is neutral, with one guest, and the sheet free-standing, with no substrate, metal film or field. Energies are static, with no zero-point or thermal terms, and with collinear spin and no spin–orbit coupling.", "search": "The learned potential PET-MAD-S 1.6 proposed the structures: it dropped the atom on up to ten spots of each face (or of one, where they're alike) and put it at 16 random places in the sheet, all within 3.4 Å of the defect's middle, and relaxed 14 ways through, of which 3 had their minima relaxed in DFT. The minima and tops given here were then relaxed in r²SCAN+rVV10, with every atom free and the cell fixed, the tops by a climbing elastic band. The atom was also dropped into the widest channel in r²SCAN+rVV10 itself. The path is the lowest over all those hops, which may be joined through copies by symmetry. Hops that looked far lower than the highest weren't climbed. No path was tried on which the atom stays behind in place of one of the sheet's, so a lower route may exist.", "lab_check": "The barriers are unchecked, as we found no measured one for a metal's passage through a known opening. Against related measurements, mostly on supported sheets or bulk crystals, r²SCAN+rVV10 missed two of our marks. Taking a top under the free atom's energy plus 0.3 eV as passable, it gave 4 of 5 reported outcomes (3 of them inferred with DFT's help), but not the only one that was blocked, Au at bilayer silica. For K on graphene it gave a binding 46% (0.46 eV) stronger, and a height just over 7% lower, than those on graphite, against marks of 25% and 7%. It met our marks on 6 bond lengths in graphene's holes (1.2% off on average; 4 are EXAFS fits of N-doped carbon powders) and on adatoms' sites and magnetism (5 of 6 right, but not Co's site).", "known_errors": "The search can miss a lower path or minimum. A second one, with other random starts and twice the effort, moved 5 of 58 random cases' barriers by over 0.1 eV: one down by 0.4 eV (53%), and four up by 8 to 14%. Another learned potential led DFT to a barrier over 0.1 eV lower in 2 of 27 (by 4 to 5%), and to such a deeper minimum in 1 of 28 (by 7% of its binding). Cells about twice as large moved 10 barriers by 0.05 eV on average (1.5% of their mean, but 45% of the smallest), and their binding energies by up to 7%, though the cases that depend most on the k-mesh weren't among them. In 4 cases VASP, on the same structures, differed by up to 0.02 eV in the barrier (at most 8%) and up to 0.13 eV in the binding energy (29% of that one).", "definitions": "A minimum counts if the guest has pulled none of the sheet's atoms from its place and lies within 4.2 Å of the defect's axis, or else only where no other was found. A landing is the lowest such one that an atom dropped from that side relaxed into, which can lie within the sheet, or at which the proposed paths stopped at over 1.9 Å from the middle on that side, if the way from there has the same top. A barrier is the path's top over that landing, so it leaves out the energy to get away again afterwards. The binding energy is the free atom's and the empty sheet's, less that of the deepest minimum that counts, which needn't lie on the path. A height is over the sheet's middle plane, as that lies about the atom. The solid metal is Mn started in its antiferromagnetic γ form, which in r²SCAN+rVV10 slides to bcc.", "empty_sheet": {"cell": "Hf16S30", "unstrained_lattice_constant_A": 3.633, "faces_are_alike": true, "widest_straight_channel_radius_to_the_nuclei_A": 2.2, "cell_moment_muB": {"r²SCAN+rVV10": 2.0, "HSE06+rVV10": 2.0, "rev-vdW-DF2": 2.0, "RPBE": 2.0}, "about_the_moments": "On the finer k-mesh r²SCAN+rVV10 gives the cell 1.78 μB, so these moments, and the splitting of any levels, come partly from the coarser one.", "highest_filled_and_lowest_empty_level_from_the_upper_vacuum_eV": {"r²SCAN+rVV10": [-5.05, -4.95], "HSE06+rVV10": [-5.07, -4.81]}, "about": "This is the lowest form that was found from starts near the plain cut. One whose atoms have hopped to other sites could be lower.", "largest_move_as_the_opening_relaxed_A": 0.38}, "free_atom_moment_muB": {"r²SCAN+rVV10": 5.0, "HSE06+rVV10": 5.0, "rev-vdW-DF2": 5.0, "RPBE": 5.0}, "energies": {"barrier_from_above_eV": {"r²SCAN+rVV10": 1.77, "HSE06+rVV10": 1.82, "rev-vdW-DF2": 1.55, "RPBE": 1.77}, "binding_energy_eV": {"r²SCAN+rVV10": 2.94, "HSE06+rVV10": 2.44, "rev-vdW-DF2": 3.01, "RPBE": 2.47}, "top_over_the_free_atom_eV": {"r²SCAN+rVV10": -1.17, "HSE06+rVV10": -0.62, "rev-vdW-DF2": -1.46, "RPBE": -0.7}, "deepest_minimum_over_the_solid_metal_eV": {"r²SCAN+rVV10": 0.52}, "top_over_the_solid_metal_eV": {"r²SCAN+rVV10": 2.28}, "deepest_minimum_over_an_adatom_on_the_perfect_sheet_eV": {"r²SCAN+rVV10": -0.62, "HSE06+rVV10": -0.61, "rev-vdW-DF2": -0.45, "RPBE": -0.44}, "top_over_an_adatom_on_the_perfect_sheet_eV": {"r²SCAN+rVV10": 1.15, "HSE06+rVV10": 1.22, "rev-vdW-DF2": 1.1, "RPBE": 1.33}}, "agreement": {"barrier_from_above": "The 4 functionals span 0.27 eV (15% of r²SCAN+rVV10's value), and agree on the sign.", "binding_energy": "The 4 functionals span 0.57 eV (19% of r²SCAN+rVV10's value), and agree on the sign.", "top_over_the_free_atom": "The 4 functionals span 0.84 eV (72% of r²SCAN+rVV10's value), and agree on the sign."}, "rates": {"about": "log₁₀ of the passages a second of an atom at the upper landing, by Arrhenius's law with an assumed, and not calculated, attempt frequency of 10¹³ per second. It leaves out getting away on the far side, and the atom's leaving by easier ways.", "at_100_C": {"r²SCAN+rVV10": -10.9, "HSE06+rVV10": -11.6, "rev-vdW-DF2": -7.9, "RPBE": -10.9, "spread_in_decades": 3.6}, "at_400_C": {"r²SCAN+rVV10": -0.3, "HSE06+rVV10": -0.6, "rev-vdW-DF2": 1.4, "RPBE": -0.3, "spread_in_decades": 2.0}}, "landing_from_above": {"height_A": 1.65, "nearest_neighbours_A": {"S": [2.33, 2.33], "Hf": [2.77, 2.77, 3.16]}, "guest_hirshfeld_moment_muB": 3.9, "guest_bader_charge_e": 0.14, "largest_move_of_a_sheet_atom_A": 0.11, "cell_moment_muB": {"r²SCAN+rVV10": 3.0, "HSE06+rVV10": 3.0, "rev-vdW-DF2": 3.0, "RPBE": 3.0}, "highest_filled_and_lowest_empty_level_from_the_upper_vacuum_eV": {"r²SCAN+rVV10": [-4.86, -4.75], "HSE06+rVV10": [-4.87, -4.59]}}, "top_of_the_path": {"height_A": -0.59, "nearest_neighbours_A": {"S": [2.6, 2.61], "Hf": [2.65, 2.68, 2.68]}, "guest_hirshfeld_moment_muB": 3.95, "guest_bader_charge_e": 0.08, "largest_move_of_a_sheet_atom_A": 0.31, "cell_moment_muB": {"r²SCAN+rVV10": 3.0, "HSE06+rVV10": 3.0, "rev-vdW-DF2": 3.0, "RPBE": 3.0}, "about_the_moments": "On the finer k-mesh r²SCAN+rVV10 gives the cell 2.78 μB, so these moments, and the splitting of any levels, come partly from the coarser one.", "highest_filled_and_lowest_empty_level_from_the_upper_vacuum_eV": {"r²SCAN+rVV10": [-5.11, -4.94], "HSE06+rVV10": [-5.15, -4.79]}, "energy_of_bending_the_sheet_alone_eV": 0.44}, "path": {"about": "From above to below, in r²SCAN+rVV10, without the finer mesh. Energies count from the landing from above, and the images' include the smearing's entropy.", "steps": [{"minimum_eV": 0.0, "height_A": 1.65, "nearest_neighbours_A": {"S": [2.33, 2.33], "Hf": [2.77, 2.77, 3.16]}}, {"hop": "climbed", "top_eV": 1.65, "images_height_A": [1.65, 1.45, 0.85, 0.11, -0.59, -1.36, -1.88, -2.06, -2.13], "images_eV": [0.0, 0.1, 0.84, 1.57, 1.65, 1.31, 0.79, 0.49, 0.29], "images_cell_moment_muB": [3.0, 3.0, 3.0, 3.0, 3.0, 5.0, 3.0, 3.0, 3.0]}, {"minimum_eV": 0.29, "height_A": -2.13, "nearest_neighbours_A": {"S": [2.38, 2.42], "Hf": [2.8, 2.91]}}, {"hop": "climbed", "top_eV": 0.6, "images_height_A": [-2.13, -2.08, -2.05, -2.01, -1.97, -1.84, -1.74, -1.64, -1.65], "images_eV": [0.29, 0.33, 0.52, 0.6, 0.57, 0.48, 0.27, 0.05, 0.0], "images_cell_moment_muB": [3.0, 3.0, 3.0, 3.0, 3.0, 3.0, 3.0, 3.0, 3.0]}, {"minimum_eV": 0.0, "height_A": -1.65, "nearest_neighbours_A": {"S": [2.33, 2.33], "Hf": [2.77, 2.77, 3.16]}}], "crosses_this_far_from_the_axis_A": 0.9, "higher_paths_tops_eV": [1.99]}, "structures": {"about": "Cartesian positions in Å, from r²SCAN+rVV10, of the guest and of 24 of the sheet's atoms about its way.", "cell": [[14.533, 0.0, 0.0], [-7.267, 12.586, 0.0], [0.0, 0.0, 17.0]], "empty": ["Hf -1.06 1.83 0.00", "Hf -2.77 4.80 0.00", "S -0.89 3.70 1.48", "S -2.76 2.62 -1.48", "Hf 2.77 -4.80 0.00", "Hf 1.06 -1.83 0.00", "S 2.75 -2.62 1.48", "S 0.89 -3.70 -1.48", "Hf 2.98 1.72 -0.24", "S 4.49 0.56 1.36", "S 2.60 -0.50 -1.38", "Hf 0.92 4.74 -0.04", "S 2.73 3.61 1.36", "S 0.87 2.50 -1.38", "Hf 4.57 -1.57 -0.05", "S -4.68 -2.70 1.57", "Hf -4.57 1.57 0.05", "S -2.60 0.50 1.38", "S -4.49 -0.56 -1.36", "S -4.53 3.67 1.47", "Hf -0.92 -4.74 0.05", "Hf -2.97 -1.72 0.24", "S -0.87 -2.50 1.38", "S -2.73 -3.61 -1.36"], "landing_from_above": ["Mn -0.49 -0.28 1.65", "Hf -0.98 1.83 -0.07", "Hf -2.78 4.77 -0.01", "S -0.88 3.68 1.45", "S -2.81 2.63 -1.47", "Hf 2.74 -4.80 -0.01", "Hf 1.10 -1.76 -0.07", "S 2.75 -2.60 1.45", "S 0.87 -3.75 -1.47", "Hf 2.90 1.67 -0.19", "S 4.47 0.53 1.38", "S 2.66 -0.50 -1.46", "Hf 0.92 4.77 -0.06", "S 2.70 3.61 1.38", "S 0.90 2.56 -1.46", "Hf 4.59 -1.59 -0.06", "S -4.64 -2.68 1.60", "Hf -4.54 1.57 0.04", "S -2.65 0.55 1.45", "S -4.48 -0.56 -1.36", "S -4.52 3.68 1.47", "Hf -0.91 -4.71 0.04", "Hf -2.94 -1.70 0.25", "S -0.85 -2.57 1.45", "S -2.72 -3.60 -1.36"], "top_of_the_path": ["Mn -0.99 -0.57 -0.68", "Hf -1.07 2.06 -0.20", "Hf -2.79 4.82 0.03", "S -0.89 3.75 1.51", "S -2.89 2.74 -1.58", "Hf 2.78 -4.83 0.03", "Hf 1.25 -1.96 -0.20", "S 2.80 -2.64 1.50", "S 0.93 -3.88 -1.58", "Hf 2.97 1.71 -0.30", "S 4.45 0.58 1.36", "S 2.73 -0.50 -1.48", "Hf 0.93 4.77 -0.01", "S 2.72 3.57 1.36", "S 0.94 2.61 -1.48", "Hf 4.60 -1.58 0.00", "S -4.78 -2.76 1.68", "Hf -4.56 1.58 -0.01", "S -2.48 0.51 1.16", "S -4.55 -0.61 -1.33", "S -4.53 3.64 1.48", "Hf -0.91 -4.74 -0.01", "Hf -3.12 -1.80 0.31", "S -0.80 -2.40 1.15", "S -2.80 -3.64 -1.33"]}, "run_times": ["relaxation with r²SCAN+rVV10 in our DFT code (3 atoms): 8 s on 8 vCPUs (AMD EPYC).", "starting structures, relaxed by the learned potential PET-MAD-S 1.6 (46 atoms): 45 s on 4 vCPUs (AMD EPYC).", "r²SCAN+rVV10 relaxations in our DFT code, with searches for lower electronic states, 25 runs (46 to 47 atoms): 155 to 911 s each on 16 vCPUs (AMD EPYC).", "a search for resting places and paths, by the learned potential PET-MAD-S 1.6 (47 atoms): 446 s on 8 vCPUs (Intel Xeon).", "r²SCAN+rVV10 climbing elastic band in our DFT code, with a search for lower electronic states at its top, 6 runs (47 atoms): 602 to 1,304 s each on 16 vCPUs (AMD EPYC).", "single points in our DFT code, with searches for lower electronic states, by r²SCAN+rVV10, rev-vdW-DF2, RPBE, 4 runs (1 to 47 atoms): 38 to 1,264 s each on 16 vCPUs (AMD EPYC, Intel Xeon).", "HSE06+rVV10 single point in our DFT code, started from r²SCAN+rVV10's, with searches for lower electronic states, 2 runs (47 atoms): 2,460 to 3,073 s each on 16 vCPUs (AMD EPYC, Intel Xeon).", "single points in our DFT code, with searches for lower electronic states, by r²SCAN+rVV10 (46 atoms): 104 s on 16 vCPUs (AMD EPYC).", "HSE06+rVV10 single point in our DFT code, started from r²SCAN+rVV10's, with searches for lower electronic states, 2 runs (1 to 46 atoms): 14 to 63 s each on one H200.", "r²SCAN+rVV10 relaxation of the solid metal in our DFT code (2 atoms): 13 s on 8 vCPUs (AMD EPYC)."]}